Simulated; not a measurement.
{"formula": "Mg2Pt3Ga", "space_group": "R-3m", "property": "orbital make-up of the electronic states", "method": {"name": "r²SCAN, with Löwdin's projections of the states", "program": "our DFT code", "known_error": "In our tests on 61 crystals, our DFT code and VASP agreed within 0.05 eV on a centre and 1 point on a share nine times in ten, but another choice of orbitals often changes a share by 10 to 60% of itself, and typically moves a centre by 0.1 eV, or by 0.3 for an early metal's d and 0.7 for a metal's p."}, "notes": ["Our DFT code projects the states on free atoms' orbitals, made orthogonal by Löwdin's method, and our own script averages over energy, so counts and shares are approximate.", "A shell's centre is the mean energy of the middle 80% of its filled states, over all its element's atoms, and its marks are the means around their 10% and 90% points. Its count includes its share of the bonds, so a formally empty shell has one too.", "Energies are from the Fermi level, and states are counted down to −12 eV, or −17 for Ga 4s and Ga 4p. A shell may have gaps between its marks, so its centre is a mean and needn't be a level. Weight in a distant band can pull a mark far out, and the centre too.", "Densities of states are of both spins, and are converged to about 5%, except beside narrow peaks and in dips. Those at the Fermi level are averaged over about 0.1 eV, so beside a steep edge they take in its tail.", "These states are calculated without spin–orbit coupling, which would split Pt 5d."], "caution": "Some of these results are doubtful; see the notes after them.", "structure": {"cell": {"a": 5.443, "c": 11.642}, "sites": [["Mg", "6c", 0, 0, 0.3747], ["Pt", "9d", 0.5, 0, 0.5], ["Ga", "3a", 0, 0, 0]], "relaxed_in": "r²SCAN", "starting_structure": "a calculated one from the Alexandria database"}, "values": {"filled_shells": {"Pt 5d": {"electrons_per_atom": 9.2, "centre_eV": -3.44, "lower_mark_eV": -5.6, "upper_mark_eV": -1.5}, "Ga 4s": {"electrons_per_atom": 1.3, "centre_eV": -7.32, "lower_mark_eV": -9.7, "upper_mark_eV": -1.3}, "Ga 4p": {"electrons_per_atom": 2.5, "centre_eV": -4.36, "lower_mark_eV": -6.9, "upper_mark_eV": -0.8}}, "states_at_the_fermi_level_per_eV_per_atom": 0.23, "mean_states_per_eV_per_atom_in_ranges_from_the_fermi_level": {"−1.5 to 0 eV": 0.45, "−0.3 to 0 eV": 0.29, "0 to 0.3 eV": 0.21, "0 to 1.5 eV": 0.27}, "shares_at_the_fermi_level_percent": {"Pt 5d": 35, "Ga 4p": 16, "Ga 4s": 4, "the rest": 45}, "states_at_the_fermi_level_per_eV_per_atom_of_its_element": {"Pt 5d": 0.16, "Ga 4s": 0.06, "Ga 4p": 0.22}}, "ground_state": {"method": "r²SCAN", "program": "our DFT code", "energy_above_hull_meV_per_atom": 46, "magnetic_order": "none"}, "notes_on_the_results": {"notes": ["Within 1.5 eV of the Fermi level the density of states, per eV and atom and averaged over about 0.1 eV, is highest (0.66) at the lower end of that range. Within 1.5 eV of the Fermi level it is lowest (0.13) at +0.75 eV.", "The rest of the states lies in shells that aren't named, such as most elements' outer s, or in no orbital, as between the atoms. At the Fermi level it is so large that the named shells are a poor description. Most metals' empty p shells aren't projected on, so their neighbours' counts and shares take in part of that weight."]}, "run_times": {"this_property": ["Our DFT code, r²SCAN single point with density of states (6 atoms, 8×8×8 k-mesh, 15×15×15 k-mesh for the density of states): 9 s on 16 vCPUs (AMD EPYC)."]}}